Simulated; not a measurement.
{"formula": "Hf7ZrO16", "space_group": "P1", "property": "surface energy and band edges", "of": {"face": "(1 0 -1)", "terminations": ["half a plane of O, with O at 0.28 Å, O at 0.41 Å, O at 0.53 Å and Hf2O at 1.10 Å beneath it as cut", "half a plane of O, with 2 O at 0.81 Å, O at 1.17 Å and Zr at 1.61 Å beneath it as cut"]}, "method": {"name": "r²SCAN on a slab, with HSE06 for the band edges that are marked so", "program": "dft", "known_error": "We haven't tested such a face's values against measurement."}, "notes": ["The cut leaves half of one plane on each side, and a face that ends in a whole plane can have very different values.", "The cut breaks 14.3 Hf–O (2.03 to 2.25 Å) and 2.2 Zr–O (2.15 Å) bonds per nm², for the two new faces together.", "The slab's two sides differ, so its energy and stress are their means, and any pair of numbers is in the order of the terminations.", "The slab is bare and stoichiometric. A learned potential (PET-OMat) chose its cut and starting positions, from which r²SCAN relaxed it, with its middle held. A reconstruction may have been missed.", "The values leave out spin–orbit coupling.", "The remaining notes are on the crystal's structure and ground state.", "The gap in r²SCAN is typically 20 to 30% too narrow, by our tests."], "caution": "Some of these results are doubtful; see the notes after them.", "values": {"mean_surface_energy_J_per_m2": 1.43, "ionisation_energy_eV": null, "electron_affinity_eV": null, "mean_tensile_surface_stress_averaged_over_directions_N_per_m": 4.3, "outer_atoms_move_out_from_slab_middle_A": [{"O": -0.15}, {"O": -0.43}]}, "structure": {"cell": {"a": 7.137, "b": 7.146, "c": 7.276, "alpha": 119.25, "beta": 119.16, "gamma": 90.33}, "sites": [["Hf", "1a", 0, 0, 0], ["Hf", "1a", 0.0167, 0.0165, 0.4999], ["Hf", "1a", 0.0326, 0.5323, 0.5653], ["Hf", "1a", 0.0493, 0.5493, 0.065], ["Hf", "1a", 0.4997, 0.4991, 0.0001], ["Hf", "1a", 0.5324, 0.0313, 0.5646], ["Hf", "1a", 0.5497, 0.0486, 0.0646], ["Zr", "1a", 0.5174, 0.5161, 0.5013], ["O", "1a", 0.0004, 0.8604, 0.6645], ["O", "1a", 0.1216, 0.3709, 0.7642], ["O", "1a", 0.1782, 0.928, 0.3012], ["O", "1a", 0.1861, 0.5481, 0.398], ["O", "1a", 0.3207, 0.1787, 0.1639], ["O", "1a", 0.3693, 0.7268, 0.8975], ["O", "1a", 0.389, 0.1384, 0.8005], ["O", "1a", 0.4096, 0.6602, 0.2634], ["O", "1a", 0.5011, 0.359, 0.6654], ["O", "1a", 0.6224, 0.8726, 0.7653], ["O", "1a", 0.6784, 0.4272, 0.2992], ["O", "1a", 0.6877, 0.0481, 0.3991], ["O", "1a", 0.8202, 0.6811, 0.1643], ["O", "1a", 0.8688, 0.2279, 0.8988], ["O", "1a", 0.8918, 0.6402, 0.802], ["O", "1a", 0.9104, 0.1598, 0.2646]], "relaxed_in": "r²SCAN", "starting_structure": "an ordered model of a disordered alloy, made by putting other elements into a structure from the Materials Project or the Crystallography Open Database and relaxing it with the learned potential PET-OMat", "slab": {"atoms": 144, "thickness_A": 17.7, "surface_cell": {"a": 7.28, "b": 12.48, "gamma": 88.6}}}, "ground_state": {"method": "r²SCAN", "program": "dft", "energy_above_hull_meV_per_atom": 20, "magnetic_order": "none"}, "notes_on_the_results": {"notes": ["Once relaxed, the slab seems to have an electric field inside, which tilts its levels from one face to the other. So its levels are unreliable, and aren't given as values.", "Relaxing forms new Zr–O bonds of 2.04 Å in place of severed ones.", "It moves O atoms by up to 1.0 Å, so the values are of a face that has rearranged, and may no longer end as it was cut.", "Another cut of this face, which the learned potential puts about as low or lower, wasn't calculated to the end or failed a check."]}, "run_times": {"this_property": ["The learned potential PET-OMat, first guess at the structure, which DFT may not use (24 atoms): 11 s on 4 vCPUs (Intel Xeon).", "The learned potential PET-OMat, screening and relaxations of candidate slabs, 6 runs (at most 128 atoms): from 76 s (1 face) to 4.9 min (13 faces) on 16 vCPUs, summing to 19 min.", "r²SCAN single point, 49 runs: from 21 s (96 atoms, 2 k-points, cell with vacuum) to 22 min (144 atoms, 40 k-points, cell with vacuum) on 16 vCPUs (AMD EPYC), summing to 3.9 h.", "r²SCAN single point, 8 runs: from 21 s to 46 s (both of those: 24 atoms, 45 k-points) on 4 vCPUs (AMD EPYC), summing to 4.4 min.", "r²SCAN relaxation in a fixed cell, 8 runs (cell with vacuum): from 30 s (48 atoms, 9 k-points, 5 steps) to 6.1 min (144 atoms, 6 k-points, 8 steps) on 16 vCPUs (AMD EPYC), summing to 16 min.", "r²SCAN single point with band energies, 4 runs (cell with vacuum): from 83 s (72 atoms, 9 k-points, bands at 20 k-points) to 6.4 min (144 atoms, 6 k-points, bands at 17 k-points) on 16 vCPUs (AMD EPYC), summing to 14 min.", "r²SCAN single point with band energies (24 atoms, 3×3×3 k-mesh, bands at 1 k-point): 26 s on 4 vCPUs (AMD EPYC).", "HSE06 single point with band energies (24 atoms, 3×3×3 k-mesh, bands at 3 k-points): 58 s on 16 vCPUs (AMD EPYC).", "HSE06 single point, 3 runs (cell with vacuum): from 12 min (48 atoms, 4 k-points) to 97 min (96 atoms, 2 k-points) on 16 vCPUs (AMD EPYC), summing to 2.0 h.", "HSE06 single point, unfinished (72 atoms, 4 k-points, cell with vacuum): 5.0 h on 16 vCPUs (AMD EPYC).", "Together these used 190 vCPU-hours.", "These runs were for 15 cuts of its faces together."]}}